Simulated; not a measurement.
{"formula": "BaCoFeCmO6", "space_group": "Cm", "property": "magnetic ground state among collinear orders", "method": {"name": "r²SCAN+U (U = 2.3 eV on Co and 2.5 eV on Fe)", "program": "dft", "known_error": "On oxides and halides with a U in our tests, it told rightly whether a magnet has a net moment or is an antiferromagnet in 158 of 184, missed measured ordered moments by 0.3 μB on average, and gave an order to 10 of 11 that really have none."}, "notes": ["The moments are spins alone, and a site's is that within a sphere whose radius is about 0.4 of its atom's shortest bond.", "A label such as O1 counts that element's sites, in the structure's order.", "The values with spin–orbit coupling rest on a further run, with no atom moved and the spins started along c. All the others leave it out.", "Nearly all the compounds of Cm from which the hull is built are copies of like elements' compounds, so a missing competing phase is likelier than usual.", "With a U, an order of the d orbitals can distort a crystal far more than it really does."], "caution": "Some of these results are doubtful; see the notes after them.", "structure": {"cell": {"a": 5.507, "b": 5.502, "c": 7.74, "beta": 90.03}, "sites": [["Ba", "2a", 0, 0, 0], ["Co", "2a", 0.4959, 0, 0.2488], ["Fe", "2a", 0.498, 0, 0.742], ["Cm", "2a", 0.99, 0, 0.488], ["O", "2a", 0.4987, 0, 0.9917], ["O", "2a", 0.5017, 0, 0.4957], ["O", "4b", 0.2482, 0.2514, 0.2723], ["O", "4b", 0.25, 0.2506, 0.7241]], "relaxed_in": "r²SCAN+U (U = 2.3 eV on Co and 2.5 eV on Fe)", "starting_structure": "a guess, made by putting other elements into another crystal's structure, with its cell estimated from like compounds, by learned potentials and a fit to DFT's volumes"}, "values": {"magnetic_order": "ferrimagnetic", "kind_of_order_is_decided_in_this_method": false, "net_moment_μB_per_formula_unit": 1.0, "magnetisation_T": 0.099, "site_moments_μB": {"Co": -1.92, "Fe": -3.57, "Cm": 6.58, "O1": -0.05, "O2": 0.05, "O3": 0.09, "O4": -0.06}, "spin_polarisation_at_fermi_level_percent": -95, "whole_band_gap_of_the_insulating_spin_eV": 1.08, "with_spin_orbit": {"sizes_of_spin_moments_μB": {"Co": 1.91, "Fe": 3.56, "Cm": 6.4}, "net_spin_moment_μB_per_formula_unit": 0.8}, "without_it_on_the_same_k_points": {"sizes_of_spin_moments_μB": {"Co": 1.91, "Fe": 3.57, "Cm": 6.58}, "net_spin_moment_μB_per_formula_unit": 1.0}, "list_of_orders": [{"order": "the ground state's order (spins opposed in all of the Cm–Co pairs at 3.27 Å, all of the Cm–Fe pairs at 3.33 Å, none of the Co–Fe pairs at 3.82 Å and none at 3.92 Å)", "energy_meV_per_magnetic_atom": -0.3}, {"order": "parallel spins", "energy_meV_per_magnetic_atom": 0}, {"order": "spins opposed in all of the Cm–Co pairs at 3.27 Å, all of the Cm–Fe pairs at 3.33 Å, none of the Co–Fe pairs at 3.82 Å and all at 3.92 Å", "energy_meV_per_magnetic_atom": 20}, {"order": "Co and Cm opposed to Fe (spins opposed in none of the Cm–Co pairs at 3.27 Å, all of the Cm–Fe pairs at 3.33 Å, all of the Co–Fe pairs at 3.82 Å and all at 3.92 Å)", "energy_meV_per_magnetic_atom": 85}, {"order": "Co opposed to Fe and Cm (spins opposed in all of the Cm–Co pairs at 3.27 Å, none of the Cm–Fe pairs at 3.33 Å, all of the Co–Fe pairs at 3.82 Å and all at 3.92 Å)", "energy_meV_per_magnetic_atom": 88}]}, "ground_state": {"method": "r²SCAN+U", "program": "dft", "energy_above_hull_meV_per_atom": 65}, "notes_on_the_results": {"notes": ["By their coarse meshes of k-points, the list's energies can be several meV off.", "The polarisation is averaged over about 0.1 eV, and is negative since it favours the minority spin.", "The crystal's relaxation began in space group P4mm with 10 atoms in the primitive cell, and didn't keep that symmetry.", "One compound that might be among its lowest competing phases, Ba₂Co₃FeCm₂O₁₂ (structure by analogy, space group Amm2, with 20 atoms in its primitive cell), went uncalculated, so the energy above the hull may be too low.", "The magnetic order is undecided, since the lowest states are too close to rank with confidence. One of them has a net moment of 13.0 μB per formula unit, and the values are for another. Spins are opposed in all of the Cm–Co pairs at 3.29 Å and in all at 3.32 Å. The pairs that O bridges at over 140° are Co–O–Fe at 3.82 Å (178°) and 3.92 Å (179°), all parallel; Co–O–Co at 3.89 Å (169°), all parallel; Fe–O–Fe at 3.89 Å (172°), all parallel; and Cm–O–Cm at 5.50 Å (176 to 178°), all parallel.", "This is the lowest state found from 24 collinear starts. The list's distances and energies, per Co or Fe or Cm atom, are from rougher runs with fewer k-points, on the structure relaxed from parallel spins. With the two compared states relaxed and with the full k-points, this state lies 0.6 meV per Co or Fe or Cm atom below parallel spins. The list leaves out further states, from +21 up.", "The electrons with a U may settle in several states, and this is the lowest that a search found in this cell. The orbitals with a U have less symmetry than the starting structure, and the atoms were free to follow. A run that starts from free atoms' orbitals, with high parallel spins, ends instead in another metallic state. Before DFT's relaxation, which may have begun from a structure that a learned potential had relaxed, that lies 34 meV per atom above the lowest state that a search of the orbitals finds.", "It is a half-metal, with its gap in the majority spin. The polarisation's average reaches an edge of that gap, so the polarisation isn't a half-metal's 100% in the other spin, and the crystal may only be near one.", "The crystal comes out as a metal with its U, which suits insulators: a U favours moments, and an order of charges or orbitals that would open a gap can be missed.", "Spin–orbit coupling takes the ground state's density of states at the Fermi level from 0.12 to 0.23 per eV per atom."]}}